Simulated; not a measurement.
{"formula": "Na2MnGeCl6", "space_group": "R3", "property": "magnetic ground state among collinear orders", "method": {"name": "r²SCAN+U (U = 1.7 eV on Mn)", "program": "dft", "known_error": "On oxides and halides with a U in our tests, it told rightly whether a magnet has a net moment or is an antiferromagnet in 158 of 184, missed measured ordered moments by 0.3 μB on average, and gave an order to 10 of 11 that really have none. Its competing phases and elements may have used any of our builds. Put on one zero, their energies agreed within 0.13 meV per atom in nine of ten, but about one magnetic run in fifty ended in another state."}, "notes": ["The moments are spins alone, and a site's is that within a sphere whose radius is about 0.4 of its atom's shortest bond.", "In our tests on five chlorides and bromides, the gap in r²SCAN with a U was up to 1.5 eV too narrow."], "caution": "Some of these results are doubtful; see the notes after them.", "structure": {"cell": {"a": 6.776, "c": 18.209}, "sites": [["Na", "3a", 0, 0, 0], ["Na", "3a", 0, 0, 0.4941], ["Mn", "3a", 0, 0, 0.6986], ["Ge", "3a", 0, 0, 0.2011], ["Cl", "9b", 0.0008, 0.37, 0.4339], ["Cl", "9b", 0.05, 0.6999, 0.2723]], "relaxed_in": "r²SCAN+U (U = 1.7 eV on Mn)", "starting_structure": "a calculated one from the Alexandria database"}, "values": {"magnetic_order": "antiferromagnetic", "kind_of_order_is_decided_in_this_method": true, "net_moment_μB_per_formula_unit": 0.0, "site_moments_μB": {"Mn": [4.46, -4.46]}, "list_of_orders": [{"order": "the ground state's order (spins opposed in 2/3 of the Mn–Mn pairs at 6.78 Å and 1/3 at 7.22 Å)", "energy_meV_per_magnetic_atom": -1.9}, {"order": "spins opposed in none of the Mn–Mn pairs at 6.78 Å and all at 7.22 Å", "energy_meV_per_magnetic_atom": -1.6}, {"order": "spins opposed in 2/3 of the Mn–Mn pairs at 6.78 Å and 2/3 at 7.22 Å", "energy_meV_per_magnetic_atom": -0.5}, {"order": "parallel spins", "energy_meV_per_magnetic_atom": 0}]}, "ground_state": {"method": "r²SCAN+U", "program": "dft", "energy_above_hull_meV_per_atom": 44}, "notes_on_the_results": {"notes": ["By their coarse meshes of k-points, the list's energies can be several meV off.", "Spins are opposed in 2/3 of the Mn–Mn pairs at 6.78 Å and in 1/3 at 7.22 Å. The spins form alternating (101) layers, 5.6 Å apart. With its spins parallel, the net moment is 5.00 μB per formula unit, which counts the spin outside the spheres too.", "This is the lowest state found from four collinear starts. The list's distances and energies, per Mn, are from rougher runs with fewer k-points, on the structure relaxed from parallel spins. With the full k-points, and relaxed only where that promised a gain, this state lies 1.9 meV per Mn below parallel spins. Relaxing this order promised next to no gain, so its structure is the one to which the parallel start relaxed."]}}